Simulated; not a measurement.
{"formula": "Y2CoZn", "space_group": "P4/mmm", "property": "relaxed structure and formation energy", "method": {"name": "r²SCAN", "program": "dft", "known_error": "On magnetic metals in our tests, it missed measured formation enthalpies by 0.08 eV per atom and volumes by 2% on average. Its competing phases and elements may have used any of our builds. Put on one zero, their energies agreed within 0.13 meV per atom in nine of ten, but about one magnetic run in fifty ended in another state."}, "notes": ["A learned potential took the relaxation's first steps, and DFT finished it. No distortion of lower symmetry was looked for, except any that an order of spins or orbitals brings, so the crystal may be unstable against one.", "The hull is built from a list of measured and predicted phases of these elements, in the same method. Most of those were relaxed by a learned potential and then loosely by DFT, which in a few left the potential's cell as it was.", "In our tests the cohesive energies of 22 transition metals missed by 0.4 eV per atom on average, and a compound carries its elements' errors in proportion.", "The states at the Fermi level are averaged over about 0.1 eV.", "The formation energy is relative to hcp Y (ferromagnetic in r²SCAN, unlike the real metal; the moments lower that metal by about 40 meV per Y atom), ferromagnetic fcc Co (lower in r²SCAN than its usual form) and hcp Zn.", "r²SCAN puts the magnetic metals Cr, Fe and Co too low in energy beside many of their compounds, so one that has been made can seem unstable, most of all where that element is among its competing phases. In our tests, the formation energies of CoSb, Co₂P, Zr₂Co, HfCo₂, FeGe, FeSi and Cr₃Si lay about 0.1 to 0.2 eV per atom above measured ones, but those of Pt's alloys with Cr or Fe (CrPt₃, FePt, FePt₃ and Fe₃Pt) lay about as far below.", "r²SCAN can give a metal moments that are too large, or that the real one lacks, and can choose the wrong order."], "values": {"formation_energy_eV_per_atom": -0.262, "energy_above_hull_meV_per_atom": 0, "cohesive_energy_eV_per_atom": 3.87, "band_gap_eV": 0.0, "states_at_fermi_level_per_eV_per_atom": 0.56, "unenhanced_sommerfeld_coefficient_mJ_per_K2_per_mol_of_atoms": 1.31, "density_g_per_cm3": 5.92, "volume_Å3_per_atom": 21.17, "magnetic_order": "antiferromagnetic", "kind_of_order_is_decided_in_this_method": true, "net_moment_μB_per_formula_unit": 0.0, "dimensions_of_bonding": 3, "is_polar": false, "nearest_neighbours_Å": {"Y–Co": 2.95, "Y–Zn": 3.09}, "neighbours": {"Y": "4 Co at 2.95 Å, 4 Zn at 3.09 Å and 5 Y (1 at 3.30 and 4 at 3.46 Å)", "Co": "8 Y at 2.95 Å [cube]", "Zn": "8 Y at 3.09 Å"}, "shortest_distances_of_other_pairs_Å": {"Co–Co": 3.46, "Zn–Zn": 3.46, "Co–Zn": 3.54}, "lowest_mixture_of_other_formulas": [{"formula": "Y4CoZn3", "space_group": "P4/mmm", "share_of_atoms": 0.667, "formation_energy_eV_per_atom": -0.322, "structure_is_from": "Alexandria"}, {"formula": "YCo", "space_group": "R-3m", "share_of_atoms": 0.333, "formation_energy_eV_per_atom": -0.116, "structure_is_from": "the Materials Project"}], "energy_above_that_mixture_meV_per_atom": -8}, "structure": {"cell": {"a": 3.458, "c": 7.081}, "sites": [["Y", "2g", 0, 0, 0.2331], ["Co", "1c", 0.5, 0.5, 0], ["Zn", "1d", 0.5, 0.5, 0.5]], "relaxed_in": "r²SCAN", "before_relaxation": {"source": "a calculated one from the Alexandria database", "space_group": "P4/mmm", "cell": {"a": 3.428, "c": 7.152}, "sites": [["Y", "2g", 0, 0, 0.2293], ["Co", "1c", 0.5, 0.5, 0], ["Zn", "1d", 0.5, 0.5, 0.5]]}}, "notes_on_the_results": {"notes": ["Another structure of this formula, one built by analogy in space group Fm-3m, lies 33 meV per atom above the crystal."]}, "run_times": {"relaxation_and_ground_state": ["The learned potential PET-OMat, first guess at the structure, which DFT may not use (4 atoms): 9 s on 4 vCPUs (AMD EPYC).", "r²SCAN single point, 9 runs: from 5 s (4 atoms, 512 k-points, light settings) to 32 s (16 atoms, 128 k-points, spin-polarised, light settings) on 4 vCPUs, summing to 2.5 min.", "r²SCAN single point, 2 runs (spin-polarised): 11 s (16 atoms, 128 k-points, light settings) and 13 s (8 atoms, 1,200 k-points) on 16 vCPUs (AMD EPYC).", "r²SCAN relaxation (4 atoms, 486 k-points, spin-polarised, 5 steps): 23 s on 4 vCPUs (AMD EPYC).", "r²SCAN relaxation, 2 runs (spin-polarised, 5 steps): 13 s (8 atoms, 256 k-points) and 18 s (4 atoms, 2,400 k-points) on 16 vCPUs (AMD EPYC).", "r²SCAN single point with band energies (8 atoms, 1,200 k-points, bands at 141 k-points, spin-polarised): 18 s on 16 vCPUs (AMD EPYC).", "Together these used 32 vCPU-minutes."]}}